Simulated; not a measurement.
{"formula": "CrNi7", "space_group": "Fm-3m", "property": "magnetic ground state among collinear orders", "method": {"name": "r²SCAN", "program": "dft", "known_error": "On metals of V to Ni other than oxides and halides in our tests, it told rightly whether a magnet has a net moment or is an antiferromagnet in 82 of 96, made strong magnets' net moments 14% too large on average, and gave moments to 13 of 22 that have no magnetic order. Its competing phases and elements may have used any of our builds. Put on one zero, their energies agreed within 0.13 meV per atom in nine of ten, but about one magnetic run in fifty ended in another state."}, "notes": ["The moments are spins alone, and a site's is that within a sphere whose radius is about 0.4 of its atom's shortest bond.", "A label such as Ni1 counts that element's sites, in the structure's order.", "Moments that are too large can reverse the polarisation's sign, as they do in iron.", "r²SCAN puts the magnetic metals Cr, Fe and Co too low in energy beside many of their compounds, so one that has been made can seem unstable, most of all where that element is among its competing phases.", "In our tests r²SCAN made most magnetic metals' net moments too large, a few by over half. A weak moment can be several times too large, and even a large one may not be real."], "caution": "Some of these results are doubtful; see the notes after them.", "structure": {"cell": {"a": 7.018}, "sites": [["Cr", "4a", 0, 0, 0], ["Ni", "4b", 0.5, 0.5, 0.5], ["Ni", "24d", 0, 0.25, 0.25]], "relaxed_in": "r²SCAN", "starting_structure": "a calculated one from the Alexandria database"}, "values": {"magnetic_order": "ferromagnetic", "kind_of_order_is_decided_in_this_method": true, "net_moment_μB_per_formula_unit": 7.11, "magnetisation_T": 0.96, "site_moments_μB": {"Cr": 2.63, "Ni1": 0.97, "Ni2": 0.62}, "spin_polarisation_at_fermi_level_percent": -24, "list_of_orders": [{"order": "parallel spins", "energy_meV_per_magnetic_atom": 0}, {"order": "spins opposed in all of the Cr–Ni1 pairs at 3.51 Å", "energy_meV_per_magnetic_atom": 17.8}, {"order": "spins opposed in 1/6 of the Cr–Ni1 pairs at 3.51 Å", "energy_meV_per_magnetic_atom": 25}, {"order": "spins opposed in half of the Cr–Ni1 pairs at 3.51 Å", "energy_meV_per_magnetic_atom": 45}]}, "ground_state": {"method": "r²SCAN", "program": "dft", "energy_above_hull_meV_per_atom": 37}, "notes_on_the_results": {"notes": ["By their coarse meshes of k-points, the list's energies can be several meV off.", "The polarisation is averaged over about 0.1 eV, and is negative since it favours the minority spin.", "This is the lowest state found from eight collinear starts. The list's distances and energies, per Cr or Ni atom, are from rougher runs with fewer k-points, on the structure relaxed from parallel spins. With the full k-points, and relaxed only where that promised a gain, the best other state lies 13.4 meV per Cr or Ni atom higher. The list leaves out further states, from +64 up."]}}